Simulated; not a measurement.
{"formula": "YMgAl", "space_group": "P-62m", "property": "relaxed structure and formation energy", "method": {"name": "r²SCAN", "program": "dft", "known_error": "On alloys and other crystals with few anions or none in our tests, it missed measured formation enthalpies by 0.05 eV per atom and volumes by 1.5% on average."}, "notes": ["A learned potential took the relaxation's first steps, and DFT finished it. No distortion of lower symmetry was looked for, except any that an order of spins or orbitals brings, so the crystal may be unstable against one.", "The hull is built from a list of measured and predicted phases of these elements, in the same method. Most of those were relaxed by a learned potential and then loosely by DFT, which in a few left the potential's cell as it was.", "In our tests the cohesive energies of 22 transition metals missed by 0.4 eV per atom on average, and a compound carries its elements' errors in proportion.", "The states at the Fermi level are averaged over about 0.1 eV.", "A label such as Al1 counts that element's sites, in the structure's order.", "The formation energy is relative to hcp Y (ferromagnetic in r²SCAN, unlike the real metal; the moments lower it by about 40 meV per atom), hcp Mg and fcc Al."], "caution": "Some of these results are doubtful; see the notes after them.", "values": {"formation_energy_eV_per_atom": -0.364, "energy_above_hull_meV_per_atom": 0, "cohesive_energy_eV_per_atom": 3.51, "band_gap_eV": 0.0, "states_at_fermi_level_per_eV_per_atom": 0.16, "unenhanced_sommerfeld_coefficient_mJ_per_K2_per_mol_of_atoms": 0.37, "density_g_per_cm3": 3.27, "volume_Å3_per_atom": 23.73, "magnetic_order": "none", "dimensions_of_bonding": 3, "is_polar": false, "nearest_neighbours_Å": {"Mg–Al": 2.86, "Y–Al": 3.15}, "neighbours": {"Y": "5 Al (4 at 3.15 and 1 at 3.19 Å), 6 Mg (2 at 3.31 and 4 at 3.58 Å) and 4 Y at 3.78 Å", "Mg": "4 Al (2 at 2.86 and 2 at 2.88 Å), 2 Mg at 3.07 Å and 6 Y (2 at 3.31 and 4 at 3.58 Å)", "Al1": "6 Mg at 2.88 Å and 3 Y at 3.19 Å", "Al2": "3 Mg at 2.86 Å and 6 Y at 3.15 Å"}, "lowest_mixture_of_other_formulas": [{"formula": "YAl2", "space_group": "Fd-3m", "share_of_atoms": 0.429, "formation_energy_eV_per_atom": -0.581, "structure_is_from": "the Materials Project"}, {"formula": "YMg3", "space_group": "Fm-3m", "share_of_atoms": 0.381, "formation_energy_eV_per_atom": -0.097, "structure_is_from": "the Materials Project"}, {"formula": "Y2MgAl", "space_group": "Fm-3m", "share_of_atoms": 0.191, "formation_energy_eV_per_atom": -0.319, "structure_is_from": "the Materials Project"}], "energy_above_that_mixture_meV_per_atom": -18}, "structure": {"cell": {"a": 7.362, "c": 4.551}, "sites": [["Y", "3f", 0.4333, 0, 0], ["Mg", "3g", 0.7591, 0, 0.5], ["Al", "1a", 0, 0, 0], ["Al", "2d", "1/3", "2/3", 0.5]], "relaxed_in": "r²SCAN", "before_relaxation": {"source": "a calculated one from the Materials Project", "space_group": "P-62m", "cell": {"a": 7.357, "c": 4.55}, "sites": [["Y", "3f", 0.4329, 0, 0], ["Mg", "3g", 0.7582, 0, 0.5], ["Al", "1a", 0, 0, 0], ["Al", "2d", "1/3", "2/3", 0.5]]}}, "notes_on_the_results": {"notes": ["Learned potentials relaxed some other structures of this formula and put them higher, and DFT didn't calculate them, so one may still be lower. The nearest is in space group P6_3/mmc, and is estimated to lie about 35 meV per atom higher.", "The relaxed crystal is itself among the listed phases, one from the Materials Project, and the Materials Project or the COD lists a sample in its space group.", "No lower state came from starting with parallel spins.", "Its electrons could fill whole bands, but these overlap the next by at least 0.72 eV."]}, "run_times": {"relaxation_and_ground_state": ["r²SCAN single point, 5 runs (9 atoms): from 5 s (200 k-points, light settings) to 20 s (200 k-points, spin-polarised, light settings) on 4 vCPUs (AMD EPYC), summing to 58 s.", "r²SCAN relaxation (9 atoms, 200 k-points, 4 steps): 20 s on 4 vCPUs (AMD EPYC).", "r²SCAN single point with band energies (9 atoms, 243 k-points, bands at 116 k-points): 9 s on 16 vCPUs (AMD EPYC).", "Together these used 7.6 vCPU-minutes."]}}